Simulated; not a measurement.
{"title": "2 Bi (top layer) → Bi₂(g) + a dimer vacancy, at the two atoms of one dimer (bare Bi and bare Bi) on Si(001)-2×1, strained by −3.0% in its plane, with its top layer of Bi", "sort": "desorption of a group V dimer", "process": "epitaxy on Si from the vapour, or its doping, pretreatment or contamination", "equation": "2 Bi (top layer) → Bi₂(g) + a dimer vacancy", "surface": "Si(001)-2×1, strained by −3.0% in its plane, with its top layer of Bi: rows of dimers, eight to a cell. It is clean. The site is the two atoms of one dimer (Bi and Bi), which are bare.", "series": [{"series": "desorption of a group V dimer, as the strain changes (reaction: 2 Bi (top layer) → Bi₂(g) + a dimer vacancy; crystal: Si; face: (001)-2×1; cover of the other sites: none; top layers: one whole layer of the element that leaves; at the two atoms of one dimer (bare Bi and bare Bi))", "what_changes": "the strain", "here": "strained by −3.0% in its plane"}, {"series": "desorption of a group V dimer, as the reaction changes (crystal: Si; face: (001)-2×1; cover of the other sites: none; site: the two atoms of one dimer; strain: strained by −3.0% in its plane; top layers: one whole layer of the element that leaves)", "what_changes": "the reaction", "here": "2 Bi (top layer) → Bi₂(g) + a dimer vacancy, at the two atoms of one dimer (bare Bi and bare Bi)"}, {"series": "desorption of a group V dimer, as the top layers change (reaction: 2 Bi (top layer) → Bi₂(g) + a dimer vacancy; crystal: Si; face: (001)-2×1; cover of the other sites: none; strain: strained by −3.0% in its plane; at the two atoms of one dimer (bare Bi and bare Bi))", "what_changes": "the top layers", "here": "one whole layer of the element that leaves"}], "method": {"slab": "The slab has 7 atomic layers, and was built, before its strain, at the bulk's r²SCAN+rVV10 lattice constants. Its lowest two layers are held, as is the underside's ending of H. The top's reconstruction and cover were chosen, and weren't tested against others. For this record DFT relaxed all but the 64 held atoms of the slab's 144 (Bi₁₆Si₉₆H₃₂), in a periodic cell of 14.91 by 14.91 Å at 90° (2.22 nm²) that is 25 Å high.", "dft": "Plane-wave PAW DFT in our DFT code, with a cutoff of 510 eV (around which the plane waves fade out), the single k-point (0.25, 0.25), Gaussian smearing of 0.02 eV and a dipole correction. Each gas is one molecule in a box, at the same cutoff. Structures were converged on r²SCAN+rVV10's own forces, to 0.03 eV/Å unless a doubt says otherwise, by our optimiser, in which a learned potential only chooses the next point. Each energy is then a single point with a search for lower electronic states, magnetic ones included. The values in HSE06-D3(BJ), rev-vdW-DF2 and RPBE are such single points on r²SCAN+rVV10's structures, and not those methods' own minima or saddles. RPBE has no dispersion term, so can put a state that dispersion binds, as it does a large adsorbed molecule, far too high.", "search": "Paths were searched with the potential PET-MAD (PET-MAD-S 1.6, learned from r²SCAN without spin), with D3(BJ) added. From 1 choice of reacting atoms it relaxed 285 poses with the bonds half made, tried to climb from 3 of them to saddles, and drove the bonds from 78 other starts, and found 1 path. One of the lowest paths was then tried in DFT. A path, or another reaction altogether, may exist.", "zero_point_terms": "They are harmonic, from the vibrations of 16 atoms at and around the reacting bonds, with all the others held. Each is for r²SCAN+rVV10's own states, and needn't suit a method whose value is between others.", "warnings": "The optimiser's points go through the program's interface for dynamics, which can warn of a trajectory's energy whenever the search jumps to an unrelated structure. A real change of electronic state at a given structure shows against its single point, and is then listed as a doubt."}, "known_errors": ["This sort of step hasn't been checked against measurements. Where 17 of our saddles' energies from the gas were set against experiments, mostly for small molecules on silicon and metals, r²SCAN+rVV10 was off by 0.38 eV on average (70% of their mean size), and too low in 16. On the same structures the error was 0.30 eV (55%) in rev-vdW-DF2, 0.28 eV (51%) in RPBE.", "In 94 random steps of this kind, a second search with two to four times the tries found a path more than 0.1 eV lower, or one with no barrier, in 6, where barriers averaged 1.0 eV. Six slower ones hadn't ended, and neither search can find a mechanism that wasn't among its routes.", "On our structures, mostly of non-metals, VASP's single points repeated 133 of r²SCAN+rVV10's barriers to 0.008 eV on average (1% of their mean size), and 159 reaction energies to 0.012 eV (1%). A finer k-mesh moved such values by under 0.01 eV on average (under 1%), and by 0.17 eV at most.", "Energies are electronic ones, extrapolated to no smearing, with no zero-point, thermal or entropy terms and no spin–orbit coupling. They hold for this slab and coverage, and the slab's size wasn't varied for this case."], "doubts": ["The two atoms are the first to leave a perfect layer, and leave a vacancy in it. So these values needn't be those that are measured as a whole layer desorbs."], "reacting_bonds": {"where_the_product's_search_began": "the two atoms leave together", "bonds_to_break": ["Bi11–Si23", "Bi11–Si27", "Bi12–Si28", "Bi12–Si24"]}, "outcome": "No path for this step was found, so the barrier is unknown. One search ended thus: “What was to leave only moved into another bond.” The product is the lowest that a separate search with the potential found, relaxed by DFT.", "values": [{"quantity": "barrier", "definition": "No path was found.", "eV": null}, {"quantity": "reaction energy", "definition": "The energy of the products apart less that of the surface before the step. It's negative where the step releases energy. The surface after is the lowest of 3 relaxed forms.", "eV": {"r²SCAN+rVV10": 2.36, "HSE06-D3(BJ)": 3.44, "rev-vdW-DF2": 1.79, "RPBE": 0.43}, "agreement": "The slab's 3 methods with dispersion agree on the sign, and span 1.65 eV, or 70% of r²SCAN+rVV10's value. RPBE, without dispersion, has the same sign as r²SCAN+rVV10.", "zero_point_term_to_add_eV": {"r²SCAN+rVV10": -0.05}}], "notes": ["In rev-vdW-DF2 the atoms' moments differ much from r²SCAN+rVV10's in the leaving gas.", "In RPBE the atoms' moments differ much from r²SCAN+rVV10's in the leaving gas."], "states": {"about": "All of these are r²SCAN+rVV10's, unless a key names another method. An atom's number is its place in the cell, and a bonded neighbour is any atom within about 1.3 times the sum of the covalent radii, which at a saddle can be a mere contact. Energies count from the surface before the step, with any arriving gas far away. Bader's charges are left out where their basins were doubtful, and on a slab with covalent bonds between like atoms, where their signs can mislead. Löwdin's are on another scale, and are too positive by the electrons that their orbitals miss, as their mean shows. Atoms' moments are Hirshfeld's. A slab's gap and edges are those of the whole thin slab at its k-points, surface states and underside included, so they aren't the material's own. Those points omit Γ, so they can overstate even the slab's gap, and serve only to compare states. Where a molecule has no bound empty level, its LUMO is a state of its box. The dipole is the whole cell's, and is positive where its positive end is on top.", "in_order": [{"state": "the surface before the step", "is": "a minimum", "energy_eV": 0.0, "lengths_Å": {"Bi11–Si23": 2.62, "Bi11–Si27": 2.62, "Bi12–Si28": 2.62, "Bi12–Si24": 2.62}, "bonded_neighbours_Å": {"Bi11": "Si23 2.62, Si27 2.62, Bi12 3.12, Bi7 3.73, Bi15 3.73", "Bi12": "Si24 2.62, Si28 2.62, Bi11 3.12, Bi16 3.73, Bi8 3.73", "Si23": "Si39 2.30, Si38 2.33, Bi7 2.62, Bi11 2.62", "Si24": "Si39 2.30, Si40 2.33, Bi12 2.62, Bi8 2.62", "Si27": "Si43 2.30, Si42 2.33, Bi15 2.62, Bi11 2.62", "Si28": "Si43 2.30, Si44 2.33, Bi12 2.62, Bi16 2.62"}, "loewdin_charges_e": {"Bi11": 0.09, "Bi12": 0.09, "Si23": -0.01, "Si24": -0.01, "Si27": -0.01, "Si28": -0.01, "mean of all atoms": 0.04}, "gap_eV": {"r²SCAN+rVV10": 0.85, "HSE06-D3(BJ)": 1.2}, "band_edges_from_the_vacuum_eV": {"r²SCAN+rVV10": {"highest_filled": -4.26, "lowest_empty": -3.42}, "HSE06-D3(BJ)": {"highest_filled": -4.43, "lowest_empty": -3.23}}, "dipole_e_Å": 0.6}, {"state": "the surface after the step", "is": "a minimum", "bonded_neighbours_Å": {"Si23": "Si39 2.33, Si38 2.34, Si27 2.51, Bi7 2.74", "Si24": "Si39 2.33, Si40 2.34, Si28 2.51, Bi8 2.74", "Si27": "Si43 2.33, Si42 2.34, Si23 2.51, Bi15 2.74", "Si28": "Si43 2.33, Si44 2.34, Si24 2.51, Bi16 2.74"}, "loewdin_charges_e": {"Si23": 0.0, "Si24": 0.0, "Si27": 0.0, "Si28": 0.0, "mean of all atoms": 0.04}, "gap_eV": {"r²SCAN+rVV10": 0.92, "HSE06-D3(BJ)": 1.27}, "band_edges_from_the_vacuum_eV": {"r²SCAN+rVV10": {"highest_filled": -4.23, "lowest_empty": -3.31}, "HSE06-D3(BJ)": {"highest_filled": -4.38, "lowest_empty": -3.12}}, "dipole_e_Å": 0.65, "other_bonds_since_the_reactants": "Si23–Si27 and Si24–Si28 formed"}, {"state": "the leaving gas", "is": "a molecule of Bi₂", "bonded_neighbours_Å": {"Bi11": "Bi12 2.66", "Bi12": "Bi11 2.66"}, "loewdin_charges_e": {"Bi11": 0.04, "Bi12": 0.04, "mean of all atoms": 0.04}, "moments_muB": {"molecule": 0.0, "Bi11": 0.87, "Bi12": -0.87}, "homo_lumo_gap_eV": {"r²SCAN+rVV10": 2.53, "HSE06-D3(BJ)": 2.71}}]}, "structures": {"about": "Positions in Å of the reacting groups and the atoms that hold them, with the vacuum along +z. The slab is periodic in its plane, so two bonded atoms may be printed a cell apart. The minima and saddles are r²SCAN+rVV10's.", "the surface before the step": "Bi7 7.76 3.73 15.74; Bi8 10.88 3.73 15.74; Bi11 7.76 7.46 15.74; Bi12 10.89 7.45 15.74; Bi15 7.75 11.19 15.74; Bi16 10.87 11.18 15.74; Si23 7.53 5.60 13.91; Si24 11.12 5.59 13.91; Si27 7.53 9.32 13.91; Si28 11.12 9.32 13.91; Si38 5.59 5.59 12.62; Si39 9.32 5.59 12.47; Si40 13.05 5.59 12.62; Si42 5.59 9.32 12.62; Si43 9.32 9.32 12.47; Si44 13.05 9.32 12.62", "the surface after the step": "Bi7 7.77 4.21 15.68; Bi8 10.88 4.21 15.68; Bi15 7.77 10.70 15.68; Bi16 10.87 10.70 15.68; Si23 7.51 6.20 13.82; Si24 11.14 6.20 13.82; Si27 7.51 8.71 13.82; Si28 11.14 8.71 13.82; Si38 5.60 5.65 12.58; Si39 9.32 5.74 12.44; Si40 13.04 5.65 12.58; Si42 5.60 9.26 12.58; Si43 9.32 9.18 12.44; Si44 13.04 9.26 12.58"}, "run_times": ["relaxations with the learned potential PET-MAD and D3(BJ) (144 atoms): 115 s on 8 vCPUs (AMD EPYC).", "r²SCAN+rVV10 relaxation in our DFT code, with the learned potential PET-MAD choosing the steps, 9 runs (142 to 144 atoms): 74 to 878 s each on 16 vCPUs (AMD EPYC, Intel Xeon).", "r²SCAN+rVV10 single point in our DFT code, with a search for lower electronic states, 10 runs (142 to 144 atoms): 109 to 877 s each on 16 vCPUs (AMD EPYC, Intel Xeon).", "search for the step's paths with the learned potential PET-MAD and D3(BJ), 2 runs (144 atoms): 4,421 to 7,275 s each on 16 vCPUs (AMD EPYC).", "search for the lowest product with the learned potential PET-MAD and D3(BJ) (144 atoms): 92 s on 16 vCPUs (Intel Xeon).", "r²SCAN+rVV10 relaxation of a molecule in our DFT code, with the learned potential PET-MAD choosing the steps, 2 runs (2 atoms): 19 to 50 s each on 8 vCPUs (AMD EPYC, Intel Xeon).", "r²SCAN+rVV10 single point of a molecule in our DFT code, with a search for lower electronic states, 2 runs (2 atoms): 71 to 132 s each on 8 vCPUs (AMD EPYC).", "rev-vdW-DF2 single point of a molecule in our DFT code, with a search for lower electronic states (2 atoms): 30 s on 8 vCPUs (AMD EPYC).", "RPBE single point of a molecule in our DFT code, with a search for lower electronic states (2 atoms): 18 s on 8 vCPUs (AMD EPYC).", "HSE06-D3(BJ) single point of a molecule in our DFT code, with a search for lower electronic states (2 atoms): 32 s on 8 vCPUs (AMD EPYC).", "rev-vdW-DF2 single point in our DFT code, with a search for lower electronic states, 4 runs (142 to 144 atoms): 65 to 149 s each on 16 vCPUs (AMD EPYC, Intel Xeon).", "RPBE single point in our DFT code, with a search for lower electronic states, 4 runs (142 to 144 atoms): 48 to 81 s each on 16 vCPUs (AMD EPYC, Intel Xeon).", "HSE06-D3(BJ) single point in our DFT code, with a search for lower electronic states (144 atoms): 20 s on one H200.", "HSE06-D3(BJ) single point in our DFT code, with a search for lower electronic states (142 atoms): 21 s on one H100.", "r²SCAN+rVV10 force constants by finite differences in our DFT code, 4 runs (142 to 144 atoms): 1,918 to 2,633 s each on 16 vCPUs (AMD EPYC, Intel Xeon).", "r²SCAN+rVV10 force constants by finite differences in our DFT code (2 atoms): 108 s on 8 vCPUs (AMD EPYC).", "r²SCAN+rVV10 search for saddles and their ends in our DFT code, with the learned potential PET-MAD choosing the steps (144 atoms): 1,025 s on 16 vCPUs (Intel Xeon 6975P-C).", "HSE06-D3(BJ) single point in our DFT code, with a search for lower electronic states, 2 runs (142 to 144 atoms): 780 to 1,560 s each on 16 vCPUs (Intel Xeon)."]}